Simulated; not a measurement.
{"material": "Be(0001) on Zr-ended Zr₂SnC(0001) (211 MAX structure)", "family": "metal films on ceramics with which they would react", "design": {"metal": "Be(0001)", "substrate": "Zr2SnC(0001):Zr"}, "interface": "Be(0001) on Zr-ended Zr₂SnC(0001) (211 MAX structure)", "metal_structure": "hcp", "model": "A clean film on a clean face, at 0 K. It is strained to a common cell with at least six of its atoms to a layer, and never to a smaller one or a multiple of that, even where the two lattices match, so it usually meets the face at many different sites. The work of adhesion is the work to part them, or twice the metal's surface energy if that is less. The contact angle follows from it by the Young–Dupré equation.", "method": "r²SCAN+rVV10 with PAW at 450 eV, in the DFT code. The learned potential PET-MAD searched for the face's reconstruction and the film's placing, and DFT relaxed the lowest that it found, with the ceramic's lower half held and the film's outer layers rigid. There is no dipole correction. Each material's crystal and surface energy, and an insulator's band edges, were calculated once beforehand, and aren't among this design's timed runs.", "check_against_measurements": {"summary": "This method failed its check. On 45 pairs that would react, changes in the work of adhesion were 1.3 J/m² from those of liquid drops, mostly read at second hand, where 0.45 was allowed and predicting none gives 0.94. Under half of the large changes had the right sign. The drops' works were divided by 0.78, for temperature. A real drop lies on the products of its reaction, while this film lies on the unreacted crystal. The angle was not scored, and the height and any barrier are unchecked.", "properties": {}}, "warnings": ["This face's ending names its highest atoms, or an ionic crystal's highest cation, which needn't make up its whole outer plane."], "work_of_adhesion_J_per_m2": 3.99, "work_to_part_J_per_m2": 4.0, "work_to_part_before_sides_relax_J_per_m2": 4.11, "work_to_part_by_PET_MAD_J_per_m2": 3.41, "given_back_as_sides_relax_J_per_m2": {"film": 0.1, "ceramic": 0.01}, "contact_angle_degrees": 0, "metal_surface_energy_J_per_m2": 1.99, "ceramic_surface_energy_mean_of_both_faces_J_per_m2": 2.14, "first_layer_above_highest_ceramic_atom_angstrom": 2.4, "first_layer_to_nearest_ceramic_atom": {"Be–Sn": {"least_angstrom": 7.37, "mean_angstrom": 7.43, "film_atoms": 9, "film_atoms_near_the_least": 9, "near_means_within_angstrom": 0.35}, "Be–Zr": {"least_angstrom": 2.62, "mean_angstrom": 2.74, "film_atoms": 9, "film_atoms_near_the_least": 9, "near_means_within_angstrom": 0.35}, "Be–C": {"least_angstrom": 3.64, "mean_angstrom": 3.86, "film_atoms": 9, "film_atoms_near_the_least": 6, "near_means_within_angstrom": 0.35}}, "in_the_top_angstrom_of_a_cell_of_the_bare_face": "1 Zr", "area_angstrom2": 39.2, "film_principal_strains": [-0.0072, -0.0072], "angle_as_laid_between_film_shortest_in_plane_bond_and_face_shortest_repeat_degrees": 0.0, "k_mesh": [4, 4, 1], "crystals": ["Zr₂SnC is indexed in P63/mmc, with a = 3.366 Å, c = 14.620 Å, as DFT relaxed it. It started from the Materials Project's entry mp-4613, which PET-MAD relaxed first."], "structure_relaxed_by_PET_MAD": {"cell_angstrom": [[-3.366, 5.829, 0.0], [-6.731, 0.0, 0.0], [0.0, 0.0, 31.244]], "elements": ["Sn", "Sn", "Sn", "Sn", "Zr", "Zr", "Zr", "Zr", "C", "C", "C", "C", "Zr", "Zr", "Zr", "Zr", "Sn", "Sn", "Sn", "Sn", "Zr", "Zr", "Zr", "Zr", "C", "C", "C", "C", "Zr", "Zr", "Zr", "Zr", "Be", "Be", "Be", "Be", "Be", "Be", "Be", "Be", "Be", "Be", "Be", "Be", "Be", "Be", "Be", "Be", "Be", "Be", "Be", "Be", "Be", "Be", "Be", "Be", "Be", "Be", "Be", "Be", "Be", "Be", "Be", "Be", "Be", "Be", "Be", "Be"], "positions_angstrom": [[-3.366, 1.944, 5.5], [-6.731, 1.944, 5.5], [-5.049, 4.859, 5.5], [-8.414, 4.859, 5.5], [-1.683, 0.971, 8.073], [-5.048, 0.971, 8.073], [-3.365, 3.886, 8.073], [-6.731, 3.886, 8.073], [-0.0, 0.0, 9.316], [-3.366, 0.0, 9.316], [-1.683, 2.915, 9.316], [-5.048, 2.915, 9.316], [-3.366, 1.943, 10.563], [-6.731, 1.943, 10.563], [-5.048, 4.858, 10.563], [-8.414, 4.858, 10.563], [-1.676, 0.967, 12.987], [-5.043, 0.965, 12.988], [-3.358, 3.878, 12.986], [-6.727, 3.878, 12.987], [-3.366, 1.943, 15.42], [-6.735, 1.948, 15.43], [-5.054, 4.863, 15.418], [-8.411, 4.862, 15.421], [-3.372, 5.832, 16.65], [-6.727, 5.827, 16.666], [-1.68, 2.914, 16.665], [-5.053, 2.921, 16.651], [-1.688, 0.972, 17.939], [-5.048, 0.974, 17.895], [-3.369, 3.89, 17.882], [-6.732, 3.893, 17.946], [-8.705, 8.274, 20.245], [-6.458, 8.212, 20.192], [-10.954, 8.247, 20.261], [-7.539, 6.273, 20.353], [-5.351, 6.291, 20.482], [-9.851, 6.284, 20.239], [-9.827, 10.196, 20.494], [-7.627, 10.21, 20.337], [-12.041, 10.197, 20.203], [-9.836, 7.595, 22.13], [-7.579, 7.6, 22.132], [-5.346, 7.611, 22.159], [-8.712, 5.639, 22.133], [-6.473, 5.655, 22.188], [-4.209, 5.645, 22.161], [-10.97, 9.527, 22.16], [-8.698, 9.525, 22.163], [-6.458, 9.53, 22.128], [-8.71, 8.237, 23.959], [-6.467, 8.237, 23.959], [-10.954, 8.237, 23.959], [-7.588, 6.294, 23.959], [-5.345, 6.294, 23.959], [-9.832, 6.294, 23.959], [-9.832, 10.18, 23.959], [-7.588, 10.18, 23.959], [-12.076, 10.18, 23.959], [-9.832, 7.589, 25.744], [-7.588, 7.589, 25.744], [-5.345, 7.589, 25.744], [-8.71, 5.646, 25.744], [-6.467, 5.646, 25.744], [-4.223, 5.646, 25.744], [-10.954, 9.532, 25.744], [-8.71, 9.532, 25.744], [-6.467, 9.532, 25.744]]}, "structure_relaxed_by_DFT": {"cell_angstrom": [[-3.366, 5.829, 0.0], [-6.731, 0.0, 0.0], [0.0, 0.0, 31.244]], "elements": ["Sn", "Sn", "Sn", "Sn", "Zr", "Zr", "Zr", "Zr", "C", "C", "C", "C", "Zr", "Zr", "Zr", "Zr", "Sn", "Sn", "Sn", "Sn", "Zr", "Zr", "Zr", "Zr", "C", "C", "C", "C", "Zr", "Zr", "Zr", "Zr", "Be", "Be", "Be", "Be", "Be", "Be", "Be", "Be", "Be", "Be", "Be", "Be", "Be", "Be", "Be", "Be", "Be", "Be", "Be", "Be", "Be", "Be", "Be", "Be", "Be", "Be", "Be", "Be", "Be", "Be", "Be", "Be", "Be", "Be", "Be", "Be"], "positions_angstrom": [[-3.366, 1.944, 5.5], [-6.731, 1.944, 5.5], [-5.049, 4.859, 5.5], [-8.414, 4.859, 5.5], [-1.683, 0.971, 8.073], [-5.048, 0.971, 8.073], [-3.365, 3.886, 8.073], [-6.731, 3.886, 8.073], [-0.0, 0.0, 9.316], [-3.366, 0.0, 9.316], [-1.683, 2.915, 9.316], [-5.048, 2.915, 9.316], [-3.366, 1.943, 10.563], [-6.731, 1.943, 10.563], [-5.048, 4.858, 10.563], [-8.414, 4.858, 10.563], [-1.685, 0.978, 12.967], [-5.054, 0.978, 12.972], [-3.373, 3.894, 12.967], [-6.735, 3.888, 12.967], [-3.363, 1.94, 15.384], [-6.738, 1.947, 15.386], [-5.056, 4.861, 15.38], [-8.41, 4.855, 15.383], [-3.371, 5.83, 16.626], [-6.729, 5.827, 16.636], [-1.682, 2.914, 16.63], [-5.053, 2.917, 16.627], [-1.691, 0.968, 17.892], [-5.049, 0.971, 17.849], [-3.368, 3.887, 17.848], [-6.733, 3.893, 17.897], [-8.707, 8.272, 20.231], [-6.466, 8.206, 20.178], [-10.958, 8.245, 20.228], [-7.556, 6.278, 20.342], [-5.354, 6.287, 20.454], [-9.857, 6.278, 20.226], [-9.829, 10.193, 20.464], [-7.629, 10.206, 20.32], [-12.044, 10.199, 20.188], [-9.828, 7.59, 22.105], [-7.577, 7.595, 22.117], [-5.337, 7.606, 22.148], [-8.707, 5.639, 22.117], [-6.467, 5.65, 22.173], [-4.208, 5.644, 22.148], [-10.963, 9.521, 22.15], [-8.698, 9.524, 22.15], [-6.457, 9.529, 22.122], [-8.708, 8.238, 23.955], [-6.464, 8.238, 23.955], [-10.951, 8.238, 23.955], [-7.586, 6.295, 23.955], [-5.342, 6.295, 23.955], [-9.829, 6.295, 23.955], [-9.829, 10.181, 23.955], [-7.586, 10.181, 23.955], [-12.073, 10.181, 23.955], [-9.829, 7.59, 25.74], [-7.586, 7.59, 25.74], [-5.342, 7.59, 25.74], [-8.708, 5.647, 25.74], [-6.464, 5.647, 25.74], [-4.22, 5.647, 25.74], [-10.951, 9.533, 25.74], [-8.708, 9.533, 25.74], [-6.464, 9.533, 25.74]]}, "work_of_adhesion_is_capped": "The calculated work to part is larger than the metal's own work of cohesion, so the work of adhesion is the latter. The work to part is the interface's, and a margin of under about 0.1 J/m² doesn't settle which would break first.", "notes_on_the_results": {"warnings": ["By PET-MAD's energies of known phases, these two would react, by 0.10 eV an atom. This is their contact before any new phase has grown."]}, "run_times": ["search of a film's placings with PET-MAD (68 atoms): 52 s on 16 vCPUs (AMD EPYC).", "r²SCAN+rVV10 relaxation of a slab, 5 runs (32 to 68 atoms): 26 to 129 s each on 16 vCPUs (Intel Xeon)."]}